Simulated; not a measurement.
{"material": "amorphous SiO₂/largely crystalline HfO₂ with an oxide layer of 50% Pr and 50% Ti, at 3.6×10¹⁴ cations/cm²", "family": "thinner and thicker dipole layers between amorphous silica and largely crystalline hafnia", "design": {"dopant": "Pr", "codopant": "Ti", "share": 50, "cations": 4}, "added_cations_1e14_per_cm2": {"Pr": 1.81, "Ti": 1.81}, "method": "Learned potentials made this structure. NEP89 quenched the two films, and PET-MAD relaxed them, and then, with every mass set to 25 u, melted the middle of the stack at 5000 K, held it at 3200 K for 4.5 ps, cooled it to 1400 K in 9 ps and then to 100 K, and relaxed it. r²SCAN in our DFT code at 500 eV (PAW, Γ point, dipole correction) then relaxed it for up to 12 steps, towards 0.12 eV/Å. Atoms tagged 0 stayed where the potentials put them, and those tagged 2 moved as one body. The undoped stacks' and crystalline oxides' values were calculated beforehand in our DFT code, with the same PAW files. A threshold shift is the vacuum step of a blank, which is the same stack with a layer of HfO₂, less this stack's. The learned potential is poor for open 4f shells, so it melted La in place of Pr, and only the DFT relaxation tells the two apart. There Pr is trivalent, with its 4f electrons held in the core, so their levels are left out of the gap. The blank's layer has as many cations as this one. What HSE06 adds to the blank is taken from a blank with eight. No cell was tested for whether bonds still join the silica to the hafnia.", "check_against_measurements": "At this dose the method failed its check. With La, Al and Y, mean shifts from the blank were 0.165 V off, where predicting no shift gives 0.166, though the three came out in the measured order. From the stack with no layer, which wasn't the check's zero, they were 0.05 V off. The measured values were interpolated or scaled from other doses, and the other elements and quantities are unchecked at this one. No measured shift was compared for Pr. Measured with Ti alone, in other stacks: about +0.25 V for 1 nm of its oxide (Maeng et al., Applied Physics Letters 96, 082905, 2010).", "limits": "There is no silicon channel, gate metal or fixed charge, and the layer was put at the interface by hand. The potentials have no explicit long-range electrostatics. PET-MAD's energies favour large dipoles more than r²SCAN's do, so it probably exaggerates differences between layers. The slab's free faces can set its gap. The melt's height is fixed by an assumed volume for each oxide, which the added thickness mostly repeats.", "note": "This is one small glass. Its step scatters from glass to glass by 0.6 to 1.2 V, depending on the layer, so only the mean of many is a prediction. A state's shares are as our DFT code divides it among the atoms, and another division would give other shares.", "caution": "Some of these results are doubtful; see the notes after them.", "zero_of_the_shifts": "The blank only adds HfO₂ to HfO₂, which should shift nothing, yet its vacuum step lies 0.21 ± 0.05 V from that of the stack with no layer, for an unknown cause. So the zero of these shifts is unsure by about that much, and those from the blank were mostly more negative than the measured ones.", "threshold_shift_of_all_cells_V": {"mean": -0.266, "standard_error": 0.067, "cells": 128, "mean_from_the_stack_with_no_layer": -0.053}, "r2SCAN": {"vacuum_step_hafnia_less_silica_eV": -0.764, "slab_gap_eV": 3.011, "highest_filled_state_shares": {"Si": 0.0, "O": 0.95, "Hf": 0.03, "Ti": 0.0, "Pr": 0.01}, "lowest_empty_state_shares": {"Si": 0.02, "O": 0.2, "Hf": 0.02, "Ti": 0.76, "Pr": 0.0}, "threshold_shift_V": -0.417, "largest_force_left_eV_per_angstrom": 0.091, "dopants": {"Pr": {"effective_coordination_number": 5.73, "oxygen_bond_angstrom": 2.465, "share_of_its_oxygens_on_Si": 0.36, "share_of_its_oxygens_on_Hf": 0.73}, "Ti": {"effective_coordination_number": 4.47, "oxygen_bond_angstrom": 1.881, "share_of_its_oxygens_on_Si": 0.4, "share_of_its_oxygens_on_Hf": 0.7}}, "Si_O_Si_bridges": 44, "oxygens_on_one_Si": 8, "O_O_bonds": 0}, "structure_from_the_learned_potentials": {"cell_angstrom": [10.5, 10.5, 28.0], "elements": "Si Si O O O Si O Si Si O O Si O O Si O O O O O O Si O O Si Si Si Si O O O Si O O O O Si O Si O O O O O Si O O O Si O O Si O Si O O Si O O O Si O Si O O O O O Si O Si O O O O Hf O Hf O Hf O O Hf O Hf Hf O O Hf O O O Hf O Hf O Hf O O O Hf O Hf O Hf Hf O Hf O O O O O O O O O O O O Hf O O O O Hf Hf O O Hf O O O Hf Hf Hf O Hf O O Hf O O O O Ti O O O Pr O Ti O Pr O", "tags": "01101100010001111011011010111101100111011111110010010011101000001100010021211111222212222112121221111122111221211121212122121212122221222111221111111111111", "positions_angstrom": [[5.265, 9.789, 6.235], [7.578, 5.744, 9.32], [2.506, 7.905, 11.947], [4.364, 3.748, 6.64], [8.743, 5.356, 10.407], [1.051, 7.216, 11.844], [2.082, 4.79, 7.291], [4.171, 7.804, 8.249], [0.012, 1.104, 6.962], [4.193, 9.914, 11.661], [4.382, 6.175, 7.968], [0.307, 8.926, 5.971], [2.952, 1.602, 7.445], [2.809, 4.182, 12.45], [9.025, 8.732, 11.325], [9.59, 1.229, 13.509], [6.752, 5.95, 13.167], [5.263, 8.869, 7.613], [0.357, 4.08, 11.393], [10.417, 8.341, 12.068], [6.665, 4.502, 8.761], [3.957, 8.354, 11.361], [1.809, 2.935, 9.176], [0.81, 10.486, 6.074], [8.261, 0.498, 12.936], [8.231, 9.89, 6.208], [2.206, 0.416, 14.156], [6.585, 6.936, 11.932], [4.144, 1.99, 11.638], [7.855, 10.015, 14.173], [0.596, 0.721, 8.46], [6.891, 3.024, 12.445], [1.024, 6.065, 13.014], [3.448, 6.298, 5.6], [4.139, 8.991, 5.309], [8.658, 10.3, 11.537], [3.236, 0.685, 11.474], [6.885, 2.986, 10.823], [2.056, 1.378, 8.778], [2.064, 0.799, 12.565], [9.212, 8.342, 9.785], [1.093, 9.764, 14.448], [6.574, 6.536, 10.33], [5.458, 3.725, 12.881], [10.321, 5.079, 10.249], [6.907, 1.431, 12.875], [1.498, 8.148, 5.18], [10.365, 4.466, 8.767], [1.231, 4.451, 12.714], [6.758, 9.815, 5.549], [2.825, 8.132, 7.39], [5.84, 3.467, 9.652], [8.307, 6.558, 8.06], [2.994, 7.885, 5.783], [3.973, 8.05, 9.796], [2.696, 0.537, 9.964], [4.161, 3.582, 11.87], [8.932, 0.849, 6.599], [7.815, 7.983, 12.057], [9.318, 9.075, 5.282], [3.603, 5.219, 6.86], [0.397, 2.699, 6.852], [4.455, 2.186, 7.247], [5.073, 0.924, 6.41], [4.595, 4.194, 10.432], [0.74, 6.431, 10.44], [5.297, 2.321, 8.646], [10.45, 8.149, 7.389], [1.056, 3.74, 7.961], [5.133, 7.622, 12.129], [9.045, 8.014, 8.219], [8.076, 9.159, 7.641], [2.127, 5.547, 22.76], [4.072, 0.8, 17.014], [9.122, 5.547, 22.757], [9.567, 6.495, 16.168], [6.716, 1.853, 17.674], [5.46, 3.479, 17.439], [0.901, 7.142, 16.701], [7.468, 5.783, 18.75], [9.115, 2.738, 22.816], [2.121, 0.297, 22.766], [0.373, 1.589, 22.394], [0.377, 0.335, 20.811], [5.779, 5.338, 14.894], [9.129, 9.426, 21.297], [9.127, 0.298, 22.768], [0.372, 3.062, 21.008], [3.874, 6.837, 22.393], [8.966, 4.303, 19.194], [4.124, 6.132, 14.394], [5.624, 7.987, 22.82], [8.875, 3.076, 17.573], [5.62, 0.297, 22.753], [9.84, 10.263, 15.258], [7.382, 0.33, 20.81], [2.125, 4.175, 21.289], [7.337, 4.437, 17.229], [9.546, 4.459, 15.816], [9.191, 9.564, 19.196], [2.313, 2.168, 17.077], [0.19, 10.241, 16.983], [9.12, 4.172, 21.291], [7.36, 5.583, 20.811], [0.804, 7.389, 18.705], [3.717, 10.041, 18.534], [9.324, 8.274, 15.229], [5.617, 4.177, 21.293], [2.127, 2.739, 22.817], [9.244, 6.767, 18.114], [2.124, 7.989, 22.819], [1.814, 9.146, 19.154], [2.263, 6.224, 18.902], [5.621, 9.899, 19.169], [7.379, 8.308, 21.008], [8.93, 1.542, 18.878], [5.62, 5.545, 22.771], [6.059, 7.162, 18.927], [3.862, 0.328, 20.805], [3.468, 3.565, 17.692], [5.625, 9.418, 21.29], [5.617, 2.737, 22.817], [0.422, 2.526, 17.669], [3.875, 8.304, 21.0], [5.596, 8.698, 15.091], [3.869, 1.588, 22.387], [0.212, 0.583, 18.746], [3.871, 3.051, 20.992], [5.641, 4.558, 19.194], [7.374, 6.836, 22.395], [0.377, 8.308, 20.998], [0.379, 5.584, 20.806], [7.367, 3.057, 20.998], [7.452, 0.124, 18.633], [0.377, 6.841, 22.389], [2.126, 9.425, 21.291], [3.878, 5.58, 20.809], [4.308, 6.343, 18.57], [2.021, 1.667, 15.15], [4.945, 5.592, 16.845], [7.37, 1.591, 22.389], [9.129, 7.987, 22.82], [5.56, 3.327, 15.429], [7.406, 6.656, 15.811], [2.233, 1.04, 18.724], [9.476, 3.08, 14.47], [9.0, 1.846, 15.801], [0.639, 3.592, 13.907], [3.797, 8.227, 17.607], [3.243, 7.924, 15.3], [8.137, 3.609, 13.292], [7.3, 8.476, 15.444], [7.466, 9.745, 16.775], [5.629, 0.703, 15.258], [3.648, 10.236, 14.416]]}, "structure_after_r2SCAN": {"cell_angstrom": [10.5, 10.5, 28.0], "elements": "Si Si O O O Si O Si Si O O Si O O Si O O O O O O Si O O Si Si Si Si O O O Si O O O O Si O Si O O O O O Si O O O Si O O Si O Si O O Si O O O Si O Si O O O O O Si O Si O O O O Hf O Hf O Hf O O Hf O Hf Hf O O Hf O O O Hf O Hf O Hf O O O Hf O Hf O Hf Hf O Hf O O O O O O O O O O O O Hf O O O O Hf Hf O O Hf O O O Hf Hf Hf O Hf O O Hf O O O O Ti O O O Pr O Ti O Pr O", "tags": "01101100010001111011011010111101100111011111110010010011101000001100010021211111222212222112121221111122111221211121212122121212122221222111221111111111111", "positions_angstrom": [[5.265, 9.789, 6.235], [7.581, 5.742, 9.322], [2.535, 7.82, 11.957], [4.364, 3.748, 6.64], [8.74, 5.334, 10.404], [1.066, 7.161, 11.865], [2.082, 4.79, 7.291], [4.171, 7.804, 8.249], [0.012, 1.104, 6.962], [4.198, 9.861, 11.602], [4.382, 6.175, 7.968], [0.307, 8.926, 5.971], [2.952, 1.602, 7.445], [2.795, 4.174, 12.445], [9.016, 8.622, 11.355], [9.579, 1.064, 13.527], [6.673, 5.783, 13.154], [5.263, 8.869, 7.613], [0.34, 4.033, 11.384], [10.443, 8.302, 12.058], [6.665, 4.502, 8.761], [3.978, 8.291, 11.37], [1.813, 2.934, 9.174], [0.81, 10.486, 6.074], [8.212, 0.348, 13.018], [8.231, 9.89, 6.208], [2.134, 0.145, 14.06], [6.583, 6.828, 11.962], [4.018, 1.934, 11.662], [7.867, 9.887, 14.295], [0.596, 0.721, 8.46], [6.855, 2.885, 12.507], [0.986, 6.003, 13.026], [3.448, 6.298, 5.6], [4.139, 8.991, 5.309], [8.553, 10.155, 11.603], [3.185, 0.589, 11.452], [6.866, 2.923, 10.87], [2.056, 1.378, 8.778], [1.951, 0.578, 12.49], [9.188, 8.312, 9.793], [1.148, 9.377, 14.412], [6.569, 6.514, 10.335], [5.41, 3.584, 12.927], [10.318, 5.056, 10.257], [6.866, 1.285, 12.92], [1.498, 8.148, 5.18], [10.365, 4.466, 8.767], [1.209, 4.397, 12.712], [6.758, 9.815, 5.549], [2.825, 8.132, 7.39], [5.861, 3.448, 9.674], [8.307, 6.558, 8.06], [2.994, 7.885, 5.783], [3.976, 7.996, 9.799], [2.697, 0.494, 9.922], [4.128, 3.514, 11.887], [8.932, 0.849, 6.599], [7.89, 7.778, 12.126], [9.318, 9.075, 5.282], [3.603, 5.219, 6.86], [0.397, 2.699, 6.852], [4.455, 2.186, 7.247], [5.073, 0.924, 6.41], [4.606, 4.142, 10.468], [0.752, 6.391, 10.452], [5.297, 2.321, 8.646], [10.45, 8.149, 7.389], [1.056, 3.74, 7.961], [5.167, 7.591, 12.149], [9.045, 8.014, 8.219], [8.076, 9.159, 7.641], [2.067, 5.13, 22.87], [3.691, -0.144, 16.874], [9.063, 5.13, 22.866], [9.562, 6.281, 16.263], [6.191, 1.19, 17.633], [5.497, 3.086, 17.437], [0.859, 6.822, 16.879], [7.42, 5.34, 18.868], [9.056, 2.32, 22.926], [2.062, -0.121, 22.876], [0.314, 1.171, 22.504], [0.318, -0.082, 20.92], [5.74, 5.068, 14.907], [9.069, 9.009, 21.406], [9.068, -0.119, 22.878], [0.313, 2.644, 21.118], [3.815, 6.42, 22.502], [9.02, 3.955, 19.337], [4.126, 5.971, 14.542], [5.564, 7.569, 22.929], [9.185, 2.916, 17.618], [5.56, -0.121, 22.862], [9.95, 10.069, 15.285], [7.323, -0.088, 20.92], [2.066, 3.757, 21.399], [7.416, 3.969, 17.363], [9.624, 4.25, 15.886], [9.102, 9.279, 19.286], [2.252, 1.447, 17.09], [0.264, 10.05, 17.03], [9.06, 3.755, 21.4], [7.301, 5.166, 20.92], [0.797, 6.781, 18.898], [3.614, 9.462, 18.642], [9.326, 8.095, 15.35], [5.558, 3.759, 21.403], [2.067, 2.322, 22.927], [9.18, 6.364, 18.209], [2.065, 7.572, 22.928], [1.828, 8.506, 19.299], [2.221, 5.54, 18.942], [5.534, 9.413, 19.278], [7.319, 7.89, 21.117], [8.745, 1.236, 18.656], [5.56, 5.127, 22.881], [6.006, 6.69, 19.044], [3.803, -0.09, 20.915], [3.535, 2.787, 17.458], [5.566, 9.001, 21.399], [5.557, 2.32, 22.927], [0.548, 2.188, 17.921], [3.816, 7.886, 21.109], [5.595, 8.508, 15.091], [3.81, 1.17, 22.496], [0.056, 0.246, 18.869], [3.812, 2.634, 21.101], [5.581, 4.077, 19.268], [7.314, 6.419, 22.504], [0.318, 7.89, 21.107], [0.319, 5.167, 20.915], [7.307, 2.64, 21.108], [7.291, -0.239, 18.699], [0.318, 6.423, 22.498], [2.066, 9.008, 21.401], [3.819, 5.163, 20.918], [4.271, 5.867, 18.623], [1.649, 1.265, 15.131], [4.981, 5.124, 16.924], [7.31, 1.173, 22.498], [9.07, 7.57, 22.93], [5.68, 3.005, 15.415], [7.379, 6.381, 15.823], [2.148, 0.457, 18.852], [9.517, 2.88, 14.483], [9.144, 1.66, 15.862], [0.641, 3.48, 13.877], [3.754, 7.655, 17.688], [3.295, 7.891, 15.385], [8.119, 3.44, 13.361], [7.298, 8.21, 15.484], [7.401, 9.356, 16.889], [5.619, 0.428, 15.376], [3.653, 10.171, 14.264]]}, "notes_on_the_results": {"known_limit": "Where our DFT code holds a lanthanide's 4f shell in the core, it uses pslibrary's PAW files with an added f projector. That projector was set by agreement with VASP, so a repeat in VASP isn't wholly independent. "}, "run_times": ["melt and quench of 2 cells with the learned potential PET-MAD, 64 runs (155 atoms): 2,982 to 7,378 s each on 4 vCPUs (AMD EPYC, Intel Xeon).", "r²SCAN relaxation in our DFT code, 128 runs (155 atoms): 131 to 1,157 s each on 16 vCPUs (AMD EPYC, Intel Xeon).", "HSE06 single point in our DFT code, 4 runs (155 atoms): 582 to 663 s each on 16 vCPUs (AMD EPYC)."]}